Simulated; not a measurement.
{"formula": "InGeTaO6", "space_group": "P-31c", "property": "refractive index and optical absorption", "method": {"name": "r²SCAN by independent particles, moved to HSE06's gap, without excitons, local fields, phonons or spin–orbit coupling", "program": "dft", "known_error": "In our tests on 54 crystals with direct gaps over 1.2 eV, it missed the refractive index measured below the gap by 3% on average, while Abbe numbers were about a quarter too high, and absorption near the edge was often only half the measured."}, "notes": ["The onsets share the error of HSE06's gap. In our tests on 35 oxides of early transition metals to which it gave over 4 eV, HSE06's gap was always wider than the measured one, mostly an edge of absorption, by 1.0 eV on average.", "The remaining notes are on the crystal's structure and ground state.", "In a wide-gap oxide of Ti, V, Nb, Ta, Mo or W, the gap in r²SCAN is typically 0 to 15% below the measured edge of absorption, by our tests."], "values": {"refractive_index_at_long_wavelengths": 2.03, "electronic_permittivity": 4.14, "refractive_index_at_589_nm": 2.08, "refractive_index_at_589_nm_by_polarisation": {"across c": 2.11, "along c": 2.0}, "birefringence_at_long_wavelengths": 0.108, "birefringence_at_589_nm": 0.116, "abbe_number": 35, "onset_of_direct_absorption_at_1_per_μm_eV": 5.15, "onset_above_band_gap_eV": 0.39, "onset_of_direct_absorption_at_10_per_μm_eV": 5.55, "direct_absorption_at_589_nm_per_μm": 0, "efficiency_of_an_ideal_solar_cell_0.5_μm_thick_by_direct_absorption_percent": 0.0}, "structure": {"cell": {"a": 5.074, "c": 9.168}, "sites": [["In", "2b", 0, 0, 0], ["Ge", "2c", "1/3", "2/3", 0.25], ["Ta", "2d", "2/3", "1/3", 0.25], ["O", "12i", 0.0131, 0.3636, 0.1361]], "relaxed_in": "r²SCAN", "starting_structure": "a calculated one from the Alexandria database"}, "ground_state": {"method": "r²SCAN", "program": "dft", "energy_above_hull_meV_per_atom": 75, "magnetic_order": "none"}, "notes_on_the_results": {"notes": ["Every transition is moved up by 1.08 eV, which makes the least direct gap 4.81 eV, as in HSE06. The band gap in HSE06 is 4.76 eV, and without phonons nothing is absorbed between the two.", "The transition across r²SCAN's least direct gap, at Γ, is weak: its Kane energy 2|p|²/m is 0.91 eV, as a mean over polarisations (0.00 across c and 2.7 along c). The first transition at that point whose mean Kane energy is 1 eV or more lies 0.59 eV higher.", "Direct absorption that is under 1 per μm, but can still matter in a thick piece, begins at the least direct gap of 4.81 eV.", "Some polarisation reaches 1 per μm at 4.85 eV, and at 5.33 eV all of them do, a spread of 0.48 eV. By axis, it is first reached at 5.33 eV across c and 4.85 eV along c.", "Up to 12 eV, the mean ε₂, smoothed by 0.1 eV, has a peak of 6.4 at 6.8 eV."]}, "run_times": {"this_property": ["HSE06 single point with band energies (18 atoms, 32 k-points, bands at 3 k-points): 21 s on 16 vCPUs (AMD EPYC).", "r²SCAN single point with independent-particle optics (18 atoms, 108 k-points, 134 bands, k·p interpolation between the k-points): 58 s on 4 vCPUs (AMD EPYC).", "r²SCAN single point with independent-particle optics (18 atoms, 108 k-points, 1 k-point for the optics, 40 empty bands): 13 s on 4 vCPUs (AMD EPYC).", "Together these used 10 vCPU-minutes."]}}